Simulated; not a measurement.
{"material": "amorphous Zr₀.₇P₀.₃O₁.₈₄N₀.₂ on 4H-SiC", "family": "amorphous insulators on GaN and silicon carbide", "design": {"channel": "4H-SiC", "host": "Zr", "guest": "P", "share": 0.3, "nitrogen": 0.1}, "what": "one cell of amorphous Zr₀.₇P₀.₃O₁.₈₄N₀.₂", "formula": "Zr23N6O62P10", "method": "Quenched from the melt with the learned potential PET-MAD, which also gave the vibrations, and relaxed with its cell in r²SCAN (our DFT code). The gap with vibrations is from one snapshot, so its difference from the gap at rest is noisy. A gap is at Γ. It passes over one filled level for every 20 anions, and up to as many empty ones that are spread over fewer than ten atoms. The optical permittivity is from r²SCAN in VASP.", "check_against_measurements": {"summary": "Barriers for holes were compared with 18 photoemission values from three groups, mostly of simple oxides on GaN. A change of insulator within one group's values was 0.63 eV off, against 1.03 eV for predicting no change, but among the metal oxides alone it was hardly better than predicting no change. Barriers for electrons failed the same check (1.6 eV off, no better than no change), and oxynitrides, the interface's own dipole and the other properties are unchecked.", "properties": {"barrier for holes": {"bar": "missed, with an error in a change of 0.63 eV, where 0.5 was allowed and predicting no change gives 1.03", "least_change_taken_as_resolved": "0.65 eV"}}, "failed": {"barrier for electrons": "an error in a change of 1.63 eV, against a bar of 0.50 and 1.60 for predicting no change"}}, "known_limit": "Against 12 measured cases on GaN and SiC, ten of this method's conduction edges were within about 0.8 eV, as often high as low. MgO's was about 3 eV too low, and that of an oxide of Al and Ti 1.5 eV too high. So a change in the barrier for electrons between insulators was no better than predicting none.", "caveats": ["By our own rule, a cell is partly crystallised if its cations' strongest Bragg peak is over half a perfect crystal's. Glassy ones have 0.15 to 0.4 of it, and some lie between.", "The hybrid's gaps of these glasses can miss those of real films by about 2 eV either way. Silica's is 9.9 eV against a measured 8.9 (Afanas'ev and Stesmans, 2000), and MgO's barriers on GaN are 2.3 eV for holes and 0.1 for electrons, against a measured 1.2 and 2.8 (Supardan and colleagues, 2019)."], "quench_ps": 13.8, "partly_crystallised": false, "density_g_cm3": 4.102, "optical_permittivity_zz": 3.666, "gap_ev": {"r2scan": 3.979, "hse06": 5.111, "dielectric_dependent_pbe0": 6.114, "dielectric_dependent_pbe0_with_vibrations": 5.691}, "cations": {"P": {"anions_around": 4.0, "median_bond_angstrom": 1.556}, "Zr": {"anions_around": 6.174, "median_bond_angstrom": 2.121}}, "largest_force_left_ev_angstrom": 0.033, "structure_from_learned_potential": {"lattice_angstrom": [[11.2, 0.0, 0.0], [0.0, 11.2, 0.0], [0.0, 0.0, 11.2]], "sites_fractional": [["O", 0.9784, 0.9341, 0.2339], ["O", 0.8534, 0.9624, 0.427], ["O", 0.9068, 0.3808, 0.6485], ["O", 0.1382, 0.2415, 0.6135], ["Zr", 0.9659, 0.5516, 0.5877], ["Zr", 0.2585, 0.657, 0.0924], ["N", 0.2281, 0.3674, 0.9486], ["Zr", 0.9894, 0.2838, 0.5168], ["O", 0.9932, 0.2325, 0.9284], ["O", 0.75, 0.1684, 0.3015], ["P", 0.0321, 0.186, 0.0503], ["O", 0.7258, 0.4528, 0.8165], ["Zr", 0.1845, 0.7981, 0.5679], ["O", 0.5112, 0.3055, 0.9281], ["O", 0.567, 0.4817, 0.3705], ["P", 0.7989, 0.6175, 0.1526], ["Zr", 0.466, 0.0003, 0.1035], ["Zr", 0.8175, 0.3173, 0.1893], ["O", 0.6877, 0.7921, 0.9024], ["Zr", 0.3827, 0.6459, 0.7987], ["O", 0.4302, 0.1428, 0.5279], ["O", 0.6018, 0.0263, 0.3853], ["O", 0.1874, 0.8858, 0.9422], ["P", 0.2059, 0.0203, 0.9428], ["O", 0.3359, 0.329, 0.1517], ["O", 0.8858, 0.6094, 0.4386], ["O", 0.0668, 0.6805, 0.651], ["O", 0.5179, 0.5217, 0.0965], ["O", 0.758, 0.7973, 0.6609], ["N", 0.5321, 0.2429, 0.3512], ["O", 0.9737, 0.7736, 0.911], ["N", 0.1082, 0.2759, 0.1311], ["O", 0.52, 0.8381, 0.1226], ["P", 0.6152, 0.1351, 0.3047], ["N", 0.8264, 0.9693, 0.8223], ["O", 0.5207, 0.6621, 0.6756], ["O", 0.0909, 0.4356, 0.5077], ["O", 0.3299, 0.5869, 0.4722], ["O", 0.3897, 0.9984, 0.2652], ["N", 0.0913, 0.0551, 0.0302], ["Zr", 0.4979, 0.5207, 0.5545], ["Zr", 0.9321, 0.7921, 0.7472], ["P", 0.477, 0.2622, 0.4848], ["P", 0.8161, 0.0866, 0.7376], ["O", 0.3928, 0.7087, 0.978], ["O", 0.9396, 0.1189, 0.6787], ["O", 0.8222, 0.9117, 0.0409], ["Zr", 0.2489, 0.3825, 0.6119], ["O", 0.0682, 0.7778, 0.4297], ["Zr", 0.6926, 0.9108, 0.5326], ["Zr", 0.3566, 0.2384, 0.8845], ["O", 0.9226, 0.287, 0.3487], ["O", 0.2469, 0.9756, 0.5487], ["O", 0.1433, 0.4527, 0.7467], ["O", 0.5157, 0.6857, 0.4203], ["O", 0.8243, 0.5021, 0.2265], ["O", 0.2964, 0.7576, 0.7033], ["O", 0.0408, 0.1124, 0.4582], ["Zr", 0.9301, 0.084, 0.3239], ["P", 0.7375, 0.9254, 0.9334], ["O", 0.3353, 0.2655, 0.7193], ["O", 0.3729, 0.495, 0.6916], ["O", 0.189, 0.4935, 0.1384], ["P", 0.2131, 0.3636, 0.0977], ["O", 0.0521, 0.9008, 0.6595], ["O", 0.6813, 0.6668, 0.2093], ["O", 0.5203, 0.8968, 0.5478], ["O", 0.5627, 0.5895, 0.8828], ["P", 0.3828, 0.681, 0.3862], ["Zr", 0.7058, 0.6079, 0.3981], ["O", 0.8047, 0.3529, 0.011], ["O", 0.0146, 0.4704, 0.9201], ["O", 0.1339, 0.7601, 0.1331], ["O", 0.5855, 0.1143, 0.1736], ["O", 0.919, 0.1637, 0.1329], ["Zr", 0.6316, 0.424, 0.9726], ["O", 0.3217, 0.8006, 0.4184], ["N", 0.3344, 0.0716, 0.9831], ["Zr", 0.5728, 0.6954, 0.0406], ["O", 0.5556, 0.3334, 0.5705], ["Zr", 0.8779, 0.3544, 0.8389], ["O", 0.3613, 0.6481, 0.2544], ["O", 0.6273, 0.9999, 0.9597], ["O", 0.8704, 0.6154, 0.7324], ["O", 0.6808, 0.5565, 0.5702], ["O", 0.6416, 0.3438, 0.1592], ["Zr", 0.4068, 0.9776, 0.4423], ["Zr", 0.688, 0.6358, 0.7488], ["Zr", 0.9203, 0.8018, 0.3501], ["Zr", 0.0147, 0.8716, 0.052], ["O", 0.738, 0.7806, 0.4073], ["P", 0.1443, 0.4707, 0.8819], ["O", 0.7299, 0.0619, 0.6329], ["O", 0.7607, 0.594, 0.0245], ["O", 0.2114, 0.5896, 0.9092], ["O", 0.7793, 0.2009, 0.803], ["O", 0.8996, 0.7067, 0.1762], ["Zr", 0.4919, 0.4021, 0.2327], ["O", 0.1871, 0.0786, 0.8157], ["Zr", 0.1213, 0.0653, 0.6429], ["O", 0.3699, 0.3528, 0.4645]]}, "structure_after_r2scan": {"lattice_angstrom": [[11.129, 0.151, -0.101], [0.151, 11.608, 0.181], [-0.101, 0.181, 10.923]], "sites_fractional": [["O", 0.9842, 0.9329, 0.2374], ["O", 0.8549, 0.9542, 0.4263], ["O", 0.9085, 0.3823, 0.6487], ["O", 0.1416, 0.2333, 0.6109], ["Zr", 0.9781, 0.5505, 0.5948], ["Zr", 0.2497, 0.6527, 0.0892], ["N", 0.2244, 0.3725, 0.9442], ["Zr", 0.9893, 0.2861, 0.5178], ["O", 0.996, 0.2335, 0.9267], ["O", 0.7509, 0.1654, 0.2997], ["P", 0.0374, 0.1894, 0.0543], ["O", 0.724, 0.4546, 0.8109], ["Zr", 0.1822, 0.8009, 0.5656], ["O", 0.5191, 0.3234, 0.9269], ["O", 0.5658, 0.4853, 0.3711], ["P", 0.7986, 0.6141, 0.1532], ["Zr", 0.4713, 0.0018, 0.101], ["Zr", 0.8187, 0.3194, 0.1934], ["O", 0.6886, 0.8009, 0.9204], ["Zr", 0.3817, 0.6338, 0.7938], ["O", 0.4258, 0.1439, 0.5263], ["O", 0.6014, 0.0314, 0.3868], ["O", 0.2059, 0.8967, 0.9663], ["P", 0.2116, 0.0275, 0.949], ["O", 0.3424, 0.3244, 0.1409], ["O", 0.8869, 0.6126, 0.447], ["O", 0.0676, 0.6843, 0.652], ["O", 0.5176, 0.5252, 0.0991], ["O", 0.752, 0.7938, 0.6651], ["N", 0.537, 0.2464, 0.3539], ["O", 0.9852, 0.7855, 0.912], ["N", 0.1112, 0.2792, 0.1329], ["O", 0.507, 0.838, 0.1139], ["P", 0.6144, 0.1388, 0.3046], ["N", 0.8214, 0.9691, 0.8244], ["O", 0.5149, 0.6469, 0.6656], ["O", 0.0913, 0.4294, 0.5038], ["O", 0.3413, 0.5894, 0.4662], ["O", 0.391, 0.9988, 0.2645], ["N", 0.0984, 0.0624, 0.038], ["Zr", 0.4981, 0.5071, 0.5537], ["Zr", 0.9324, 0.7892, 0.7463], ["P", 0.4768, 0.259, 0.4874], ["P", 0.811, 0.0844, 0.7364], ["O", 0.3852, 0.6965, 0.9737], ["O", 0.9358, 0.1174, 0.6812], ["O", 0.8303, 0.916, 0.0504], ["Zr", 0.2482, 0.3722, 0.6126], ["O", 0.0725, 0.7686, 0.4234], ["Zr", 0.6931, 0.9094, 0.5302], ["Zr", 0.3662, 0.2514, 0.8998], ["O", 0.9188, 0.2895, 0.3498], ["O", 0.2426, 0.9731, 0.5452], ["O", 0.137, 0.4576, 0.7351], ["O", 0.5224, 0.6934, 0.4065], ["O", 0.8173, 0.5015, 0.234], ["O", 0.297, 0.7518, 0.7011], ["O", 0.0345, 0.113, 0.4595], ["Zr", 0.9274, 0.0764, 0.3237], ["P", 0.739, 0.9266, 0.9422], ["O", 0.3349, 0.2616, 0.7298], ["O", 0.3698, 0.4849, 0.691], ["O", 0.1948, 0.4882, 0.1426], ["P", 0.2137, 0.3646, 0.0964], ["O", 0.0458, 0.8994, 0.6525], ["O", 0.6793, 0.6684, 0.2039], ["O", 0.5208, 0.8945, 0.5483], ["O", 0.5674, 0.5992, 0.881], ["P", 0.3875, 0.6879, 0.3822], ["Zr", 0.7042, 0.6122, 0.3981], ["O", 0.8071, 0.3551, 0.0111], ["O", 0.0058, 0.466, 0.9103], ["O", 0.1251, 0.7537, 0.1357], ["O", 0.578, 0.1226, 0.1717], ["O", 0.9242, 0.1676, 0.137], ["Zr", 0.6359, 0.436, 0.9753], ["O", 0.3249, 0.8013, 0.4203], ["N", 0.3385, 0.0841, 0.9824], ["Zr", 0.5668, 0.7005, 0.0394], ["O", 0.5539, 0.3239, 0.578], ["Zr", 0.8705, 0.3435, 0.834], ["O", 0.3569, 0.6609, 0.248], ["O", 0.6293, 0.0028, 0.9695], ["O", 0.8743, 0.6168, 0.733], ["O", 0.6818, 0.5486, 0.5697], ["O", 0.6421, 0.3475, 0.1614], ["Zr", 0.4028, 0.9801, 0.4449], ["Zr", 0.6896, 0.6299, 0.7394], ["Zr", 0.9198, 0.7976, 0.3471], ["Zr", 0.0247, 0.8821, 0.0547], ["O", 0.7385, 0.7799, 0.4068], ["P", 0.1358, 0.4721, 0.8751], ["O", 0.728, 0.0589, 0.6263], ["O", 0.7647, 0.5906, 0.022], ["O", 0.1988, 0.5867, 0.9033], ["O", 0.772, 0.1964, 0.7988], ["O", 0.8972, 0.6975, 0.1826], ["Zr", 0.4913, 0.4045, 0.2337], ["O", 0.1797, 0.0655, 0.8143], ["Zr", 0.1146, 0.0599, 0.6402], ["O", 0.3704, 0.3526, 0.4619]]}, "run_times": ["r²SCAN and HSE06 on the channel's crystal in our DFT code (8 atoms): 8 s on 16 vCPUs (Intel Xeon).", "melt, quench and vibrations of the glass with PET-MAD, 6 runs (101 atoms): 895 to 1,616 s each on 4 vCPUs (AMD EPYC, Intel Xeon).", "r²SCAN relaxation of the glass in our DFT code, 6 runs (101 atoms): 253 to 1,035 s each on 16 vCPUs (Intel Xeon).", "levels of the glass in our DFT code, once with HSE06 and twice with dielectric-dependent PBE0, 6 runs (101 atoms): 325 to 473 s each on 16 vCPUs (Intel Xeon).", "melt and quench of the insulator on the channel with PET-MAD, 10 runs (280 atoms): 1,413 to 1,715 s each on 16 vCPUs (AMD EPYC).", "r²SCAN relaxation of the stack in our DFT code, 10 runs (376 atoms): 266 to 658 s each on 16 vCPUs (Intel Xeon)."]}